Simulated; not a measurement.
{"formula": "Rb2Au3", "space_group": "Immm", "property": "phonon-limited electrical resistivity", "method": {"name": "Harmonic phonons and their coupling to the electrons by linear response in PBEsol, with spin–orbit coupling, and then the Boltzmann equation, whose result our own script scales to the converged plasma energy", "program": "dft", "known_error": "In our tests on 16 heavy metals it gave 0.6 to 1.3 times the measured resistivities, and typically 0.85 times."}, "notes": ["The mesh of phonons stands for a supercell 14 Å wide. The electrons' smearing of 0.4 eV, with which the phonons were calculated, can hide a weak charge-density wave. For the sums over the Fermi surface, the phonons and their coupling were interpolated onto a much denser mesh.", "The resistivity that is given without an axis is the inverse of the conductivity's mean over directions, the mean free path is a mean too, and the plasma energy a root mean square.", "In our tests on 19 superconductors, which were without spin–orbit coupling, λ in PBEsol missed the value inferred from experiment by a factor of 1.4 on average.", "It's in PBEsol since we don't run r²SCAN's linear response with spin–orbit coupling."], "caution": "Some of these results are doubtful; see the notes after them.", "values": {"resistivity_300K_microohm_cm": 17, "resistivity_by_axis_300K_microohm_cm": {"a": 14, "b": 10, "c": 63}, "resistivity_rise_300K_percent_per_K": 0.34, "resistivity_77K_microohm_cm": 3.8, "resistivity_of_8nm_wire_along_best_of_three_axes_300K_microohm_cm": 22, "current_weighted_mean_free_path_300K_nm": 17, "drude_lifetime_300K_fs": 19, "electronic_thermal_conductivity_by_wiedemann_franz_300K_W_per_m_K": 44, "plasma_energy_eV": 3.9, "plasma_energy_by_axis_eV": {"a": 4.3, "b": 4.7, "c": 2.1}, "root_mean_square_fermi_speed_1e6_m_per_s": 0.88, "states_of_both_spins_at_fermi_level_per_eV_per_atom": 0.21, "electron_phonon_coupling_lambda": 0.24, "transport_electron_phonon_coupling": 0.22, "phonon_energy_below_which_half_of_the_transport_coupling_lies_meV": 6.8, "phonon_energy_below_which_half_of_the_resistivity_at_77K_lies_meV": 6.5}, "structure": {"cell": {"a": 4.98, "b": 5.512, "c": 10.625}, "sites": [["Rb", "4i", 0, 0, 0.3036], ["Au", "2b", 0, 0.5, 0.5], ["Au", "4g", 0, 0.2527, 0]], "relaxed_in": "r²SCAN", "starting_structure": "a measured one from the Crystallography Open Database"}, "ground_state": {"method": "r²SCAN", "program": "dft", "energy_above_hull_meV_per_atom": 0, "magnetic_order": "none"}, "notes_on_the_results": {"notes": ["The values aren't for the structure given, but for the one to which it relaxes again in PBEsol without spin–orbit coupling, where its volume is 3.2% smaller.", "In μΩ cm, the resistivity is 1207 times the transport coupling, λ_tr, over the square of the plasma energy in eV, times 0.99 for how fully 300 K excites the phonons, and times 0.95 for the rest: the current favours the states that scatter least, and the bands change within kT of the Fermi level. The rise with temperature and the value at 77 K are by Ziman's formula, which at 77 K lay 10 to 80% above the full Boltzmann equation in our tests.", "The wire is a square one along b, the best of three directions at right angles, whose walls scatter every electron diffusely. Wires in other directions may differ: in our two tests on cubic metals, they gave up to 7% more in NiAl, and about twice as much in ReO₃.", "The mean free path isn't scaled to the converged plasma energy, and its convergence with the mesh for the Fermi surface wasn't checked. With an eighth of the points on the mesh for the Fermi surface, the resistivity comes out within 1%, and the wire's differs by under 1%. The full mesh's density of states is within 3% of the converged one. The phonons' own mesh wasn't refined. At q = (0, 0.5, 0.5) and q = (0.5, 0, 0.5) in the reciprocal axes of the cell that is given, where a distortion would double the primitive cell, the phonons are merely interpolated, so an instability there could be missed."]}, "run_times": {"this_property": ["PBEsol single point, 2 runs (5 atoms): 3 s (72 k-points) and 11 s (600 k-points) on 4 vCPUs.", "PBEsol relaxation, 2 runs (5 atoms): 7 s (256 k-points, 5 steps) and 14 s (600 k-points, 4 steps) on 4 vCPUs.", "PBEsol+SOC DFPT electron–phonon coupling with its ground state, Boltzmann resistivity and Eliashberg equations (5 atoms, 128 k-points, 16-point q-mesh, 3,456-point fine k- and q-mesh): 94 min on 60 vCPUs (Intel Xeon).", "Together these used 94 vCPU-hours."]}}